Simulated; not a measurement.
{"material": "HfO2 with La on 6.25% of the cation sites and compensating vacancies on 1.56% of the O sites, as a (001) film at +3% biaxial strain", "series": ["Fluorite oxides with 2 La on cation sites and 1 anion vacancy, in a cell of 32 formula units, as a (001) film at +3% strain: the host changes", "HfO2 with 2 X on cation sites and 1 anion vacancy, in a cell of 32 formula units, as a (001) film at +3% strain: the element X changes", "HfO2 with 2 La on cation sites and 1 anion vacancy, in a cell of 32 formula units, as a (001) film: the strain changes"], "method": "Plane-wave PAW DFT in our DFT code, with static nuclei, in a neutral periodic cell of 32 formula units, Hf30La2O63. Structures were searched with the learned potential PET-MAD, which also proposed the steps, and relaxed on r²SCAN+rVV10's forces at the k-point (¼, ¼, ¼). Values in r²SCAN, PBEsol and LDA are each relaxed again in that functional, on its own lattice, and HSE06's are single points on the r²SCAN+rVV10 structures. Energies, gaps and charges are taken on four k-points that include Γ, after a search for lower electronic states, which also tries spin in the main method, and in the others if the gap is narrow. A gap is between the last filled and the first empty level there, a defect's included. The smooth cutoff is centred at 570 eV, or 510 eV in HSE06. The film is a bulk cell with no surfaces, whose plane is held at this strain from the same composition's stress-free polar phase (positive is tensile). It can stretch and shear out of that plane. The polar phase's long axis is a, its polar and spacer layers alternate along b, and its polar axis is c. Space groups are those of the pure oxides. Each phase was tested for a plateau by relaxing its atoms further, towards 0.001 eV/Å, and then its cell if they moved, and any fall of over 0.5 meV per formula unit was kept. The cations are in one fixed quasi-random arrangement. Coordinations are Hoppe's effective ones, with their weighted bond lengths. PET-MAD tried each compensating vacancy or guest anion on each site in turn, separately in each stress-free phase. The search for the tetragonal phase leans against forms in which Hf and Zr lose their eighth bond, and of two searches for a sevenfold phase, one that keeps it whole is preferred to one that half collapses. Each rival phase is clamped to the same plane, in the lowest of the orientations that fit it best. The polar phase has the film's named orientation, and is listed again in its own lowest one, which is the fair match for its rivals. Lattices are in the first one's axes. The orientations that are tried follow the pure phase's shape and symmetry, so with dopants or vacancies an untried one can lie lower. The other methods keep the main one's orientations, which needn't be their lowest, as the functionals differ in how far they favour a denser one. A phase that wasn't found may last in an orientation that fits less well. Two cells' levels are lined up by the mean electrostatic potential at their O atoms. There is no vibrational, surface or interface energy.", "known_errors": ["The checks against measurements give mean differences, for r²SCAN+rVV10 unless another method is named. Our marks were set beforehand. A value's is in brackets, and changes between compositions or stresses have to be within 50% of their size, with 80% going the right way.", "The polar phase's lattice constants, against measured ones of HfO2 with Ce, Y or Zr and of ZrO2: 0.6% off on 16 values (mark 1%). This met our marks.", "The HSE06 gap, against a film of Hf0.5Zr0.5O2: 6% too high on 1 value (mark 10%). This met our marks.", "The tetragonal phase's energy over the monoclinic's at 0 K, against the heats of that change in hot HfO2 and ZrO2: 28% too high on 2 values (mark 30%); the change is 98% off. This missed our marks.", "Whether the dopants with which one lab found a high remanent polarisation (Y, La, Sr, Ba, Nd, Sm and Er) favour polar over monoclinic HfO2, at 6.25%, more than those with a low one (Al, Ga, In, Mg, Co and Ni): 42 of 42 pairs go the right way. This met our marks. The order within either group wasn't tested.", "Which way HfO2's phases move with more Y, Sr, Ba, Mg or Ce, against experiment: 5 of 6 go the right way. This met our marks. The wrong one is Mg's.", "Other dopants weren't checked, nor the effects of vacancies or strain.", "VASP's r²SCAN+rVV10 differs by 6% on 23 energies (of 36 meV per formula unit on average).", "In undoped crystals, on 33 energies (of 47 meV per formula unit on average), the differences from the RPA are 6% for r²SCAN+rVV10, 33% for r²SCAN, 13% for PBEsol, 35% for LDA and 50% for HSE06.", "A doped cell's stress-free phases are searched twice, the second time harder. So a lower form may remain.", "Another quasi-random arrangement of the dopants changed 84 energies between phases by 24% on average, and 28 meV per formula unit at most."], "doubts": ["Some of these results are doubtful; see the notes after them."], "energy_over_the_polar_phase_meV_per_formula_unit": {"monoclinic (P2₁/c)": {"r²SCAN+rVV10": -74.4, "PBEsol": -89.9, "LDA": -83.3, "HSE06": -88.8, "methods_agree_on_the_sign": "yes among these, but the polar phase isn't kept in r²SCAN"}, "antipolar orthorhombic (Pbca)": {"r²SCAN+rVV10": -25.5, "PBEsol": -21.8, "LDA": -29.6, "HSE06": -8.8, "methods_agree_on_the_sign": "yes among these, but the polar phase isn't kept in r²SCAN"}, "best-oriented polar": {"r²SCAN+rVV10": -27.1, "PBEsol": -24.8, "LDA": -25.5, "HSE06": -22.4, "methods_agree_on_the_sign": "yes among these, but the polar phase isn't kept in r²SCAN"}}, "lowest_of_these": {"r²SCAN+rVV10": "monoclinic", "PBEsol": "monoclinic", "LDA": "monoclinic", "HSE06": "monoclinic"}, "changes": {"from": "HfO2 with La on 6.25% of the cation sites and compensating vacancies on 1.56% of the O sites, as a (001) film at 0% biaxial strain", "the monoclinic (P2₁/c) phase's energy over that of the polar phase in the film's named orientation, in meV per formula unit": {"r²SCAN+rVV10": -61.8, "PBEsol": -62.6, "LDA": -66.0, "HSE06": -58.8, "methods_agree_on_the_sign": "yes among these, but the polar phase isn't kept in r²SCAN"}, "the antipolar orthorhombic (Pbca) phase's energy over that of the polar phase in the film's named orientation, in meV per formula unit": {"r²SCAN+rVV10": -15.4, "PBEsol": -14.0, "LDA": -19.7, "HSE06": -2.4, "methods_agree_on_the_sign": "yes among these, but the polar phase isn't kept in r²SCAN"}, "the best-oriented polar phase's energy over that of the polar phase in the film's named orientation, in meV per formula unit": {"r²SCAN+rVV10": -27.1, "PBEsol": -24.8, "LDA": -25.5, "HSE06": -22.4, "methods_agree_on_the_sign": "yes among these, but the polar phase isn't kept in r²SCAN"}, "the polar phase's gap, in eV": {"r²SCAN+rVV10": -0.04, "PBEsol": 0.01, "LDA": -0.05, "HSE06": -0.03, "methods_agree_on_the_sign": "too close to tell among these, but the polar phase isn't kept in r²SCAN"}, "the polar phase's last filled and first empty levels, in eV": {"HSE06": [-0.07, -0.1]}}, "phases": {"polar orthorhombic (Pca2₁)": {"search": "PET-MAD relaxed 17 starts, of which 17 kept this phase, and r²SCAN+rVV10 refined 2.", "r²SCAN+rVV10": {"a_b_c_A": [5.421, 5.195, 5.013], "angles_deg": [89.7, 90.2, 90.0], "volume_per_cation_site_A3": 35.29, "by_element": {"La": {"coordination": 6.5, "bond_A": 2.415, "bader_charge_e": 2.15}, "Hf": {"coordination": 6.3, "bond_A": 2.135, "bader_charge_e": 2.73}, "O": {"coordination": 3.1, "bond_A": 2.142, "bader_charge_e": -1.37}}, "mean_anion_shifts_from_fluorite_A": {"tetragonal_along_a": 0.396, "polar_along_c": 0.227, "antipolar_along_c": 0.261}, "mean_stress_in_the_plane_GPa": 10.1, "rms_shift_from_the_pure_phase_A": 0.16}, "PBEsol": {"a_b_c_A": [5.417, 5.195, 5.009], "angles_deg": [89.7, 90.4, 90.0]}, "LDA": {"a_b_c_A": [5.368, 5.153, 4.951], "angles_deg": [89.8, 90.1, 90.0]}, "gap_eV": {"r²SCAN+rVV10": 3.94, "PBEsol": 3.51, "LDA": 3.42, "HSE06": 5.02}, "lowest_sites_found": [{"what": "anion vacancy", "bonded_sites": ["Hf", "Hf", "La"], "nearest_dopant_A": 2.1}]}, "monoclinic (P2₁/c)": {"search": "PET-MAD relaxed 18 starts, of which 18 kept this phase, and r²SCAN+rVV10 refined 2.", "r²SCAN+rVV10": {"a_b_c_A": [5.421, 5.195, 5.105], "angles_deg": [90.1, 99.1, 90.0], "volume_per_cation_site_A3": 35.48, "by_element": {"La": {"coordination": 6.1, "bond_A": 2.357, "bader_charge_e": 2.14}, "Hf": {"coordination": 6.5, "bond_A": 2.129, "bader_charge_e": 2.72}, "O": {"coordination": 3.3, "bond_A": 2.137, "bader_charge_e": -1.36}}, "mean_stress_in_the_plane_GPa": 3.3}, "r²SCAN": {"a_b_c_A": [5.439, 5.208, 5.119], "angles_deg": [90.1, 99.2, 90.0]}, "PBEsol": {"a_b_c_A": [5.417, 5.195, 5.106], "angles_deg": [90.1, 99.5, 90.0]}, "LDA": {"a_b_c_A": [5.368, 5.153, 5.06], "angles_deg": [90.1, 99.5, 90.0]}, "gap_eV": {"r²SCAN+rVV10": 4.07, "r²SCAN": 4.14, "PBEsol": 3.6, "LDA": 3.53, "HSE06": 5.13}, "last_filled_and_first_empty_levels'_shifts_from_the_polar_phase_eV": {"HSE06": [0.07, 0.18]}, "lowest_sites_found": [{"what": "anion vacancy", "bonded_sites": ["Hf", "Hf", "La"], "nearest_dopant_A": 2.1}]}, "antipolar orthorhombic (Pbca)": {"search": "PET-MAD relaxed 17 starts, of which 17 kept this phase, and r²SCAN+rVV10 refined 1.", "r²SCAN+rVV10": {"a_b_c_A": [5.421, 5.195, 4.91], "angles_deg": [90.3, 90.2, 90.0], "volume_per_cation_site_A3": 34.57, "by_element": {"La": {"coordination": 6.5, "bond_A": 2.412, "bader_charge_e": 2.15}, "Hf": {"coordination": 6.6, "bond_A": 2.149, "bader_charge_e": 2.73}, "O": {"coordination": 3.3, "bond_A": 2.153, "bader_charge_e": -1.37}}, "mean_stress_in_the_plane_GPa": 9.9}, "r²SCAN": {"a_b_c_A": [5.439, 5.208, 4.927], "angles_deg": [90.3, 90.2, 90.0]}, "PBEsol": {"a_b_c_A": [5.417, 5.195, 4.908], "angles_deg": [90.3, 90.2, 90.0]}, "LDA": {"a_b_c_A": [5.368, 5.153, 4.859], "angles_deg": [90.3, 90.2, 90.0]}, "gap_eV": {"r²SCAN+rVV10": 4.51, "r²SCAN": 4.52, "PBEsol": 3.95, "LDA": 3.68, "HSE06": 5.66}, "last_filled_and_first_empty_levels'_shifts_from_the_polar_phase_eV": {"HSE06": [0.06, 0.7]}, "lowest_sites_found": [{"what": "anion vacancy", "bonded_sites": ["Hf", "Hf", "La"], "nearest_dopant_A": 2.0}]}, "tetragonal (P4₂/nmc)": {"search": "PET-MAD relaxed 1 start, of which 0 kept this phase, and r²SCAN+rVV10 refined 1.", "not_found": "In r²SCAN+rVV10 it relaxed to a structure nearer to the monoclinic phase. It ended 0.15 Å rms from the pure monoclinic phase, with 0 atoms over 0.7 Å from its sites, and 13% of the way to the tetragonal phase. That end lies at -66.4 meV per formula unit from the polar phase."}, "non-polar orthorhombic (Pbcn)": {"search": "PET-MAD relaxed 2 starts, of which 0 kept this phase, and r²SCAN+rVV10 refined 1.", "not_found": "In r²SCAN+rVV10 it relaxed to a structure nearer to the polar phase. It ended 0.14 Å rms from the pure polar phase, with 0 atoms over 0.7 Å from its sites, and 14% of the way to the Pbcn phase. That end lies at -18.5 meV per formula unit from the polar phase."}, "best-oriented polar": {"search": "PET-MAD relaxed 18 starts, of which 18 kept this phase, and r²SCAN+rVV10 refined 1.", "r²SCAN+rVV10": {"a_b_c_A": [5.421, 5.195, 4.964], "angles_deg": [89.7, 90.0, 90.0], "volume_per_cation_site_A3": 34.95, "by_element": {"La": {"coordination": 6.5, "bond_A": 2.408, "bader_charge_e": 2.15}, "Hf": {"coordination": 6.3, "bond_A": 2.132, "bader_charge_e": 2.73}, "O": {"coordination": 3.2, "bond_A": 2.139, "bader_charge_e": -1.37}}, "mean_stress_in_the_plane_GPa": 7.4}, "r²SCAN": {"a_b_c_A": [5.439, 5.208, 5.02], "angles_deg": [89.4, 90.1, 90.0]}, "PBEsol": {"a_b_c_A": [5.417, 5.195, 4.962], "angles_deg": [89.6, 90.0, 90.0]}, "LDA": {"a_b_c_A": [5.368, 5.153, 4.909], "angles_deg": [89.6, 90.1, 90.0]}, "gap_eV": {"r²SCAN+rVV10": 4.06, "r²SCAN": 4.26, "PBEsol": 3.6, "LDA": 3.54, "HSE06": 5.15}, "last_filled_and_first_empty_levels'_shifts_from_the_polar_phase_eV": {"HSE06": [-0.02, 0.1]}}}, "r²SCAN+rVV10_structure_of_the_polar_phase": {"cell_A": [[10.843, 0.0, 0.0], [0.0, 10.389, 0.0], [-0.042, 0.047, 10.026]], "fractional_positions": {"La": "0.0059 0.0014 0.0009; 0.2445 0.4962 0.2458", "Hf": "0.0140 0.0075 0.5008; 0.9755 0.2500 0.2575; 0.9769 0.2498 0.7545; 0.0100 0.5099 0.9992; 0.0186 0.5057 0.5033; 0.9873 0.7401 0.2508; 0.9845 0.7377 0.7454; 0.2300 0.0079 0.2585; 0.2348 0.0000 0.7424; 0.2603 0.2299 0.9752; 0.2672 0.2400 0.5039; 0.2345 0.5065 0.7556; 0.2703 0.7480 0.0030; 0.2677 0.7437 0.5014; 0.5153 0.0103 0.0006; 0.5203 0.0047 0.5033; 0.5008 0.2366 0.2568; 0.4859 0.2458 0.7505; 0.5145 0.5101 0.9943; 0.5137 0.5125 0.4948; 0.4876 0.7513 0.2511; 0.4841 0.7442 0.7503; 0.7396 0.0075 0.2491; 0.7337 0.0052 0.7521; 0.7599 0.2481 0.0022; 0.7644 0.2440 0.5031; 0.7336 0.5138 0.2524; 0.7305 0.5076 0.7466; 0.7660 0.7386 0.9954; 0.7683 0.7454 0.4992", "O": "0.1589 0.1510 0.1259; 0.1014 0.1374 0.3688; 0.1478 0.1287 0.6129; 0.1208 0.1537 0.8587; 0.0533 0.4048 0.1735; 0.1684 0.3933 0.4399; 0.0658 0.4083 0.6845; 0.1865 0.4103 0.9430; 0.1322 0.6558 0.1151; 0.1085 0.6403 0.3772; 0.1464 0.6358 0.6221; 0.1044 0.6294 0.8653; 0.0764 0.9043 0.1998; 0.1865 0.9103 0.4361; 0.0672 0.9030 0.6771; 0.1910 0.8983 0.9124; 0.3998 0.1470 0.1119; 0.3620 0.1174 0.3663; 0.3999 0.1166 0.6174; 0.3622 0.1008 0.8652; 0.4163 0.3577 0.4027; 0.3150 0.3405 0.6775; 0.4233 0.3495 0.9198; 0.4008 0.6266 0.1174; 0.3704 0.6252 0.3782; 0.3922 0.6082 0.6262; 0.3581 0.6145 0.8735; 0.3252 0.8589 0.1697; 0.4325 0.8528 0.4227; 0.3244 0.8438 0.6708; 0.4383 0.8458 0.9229; 0.6417 0.1413 0.1281; 0.6142 0.1388 0.3801; 0.6460 0.1386 0.6277; 0.6038 0.1420 0.8771; 0.5446 0.4064 0.1683; 0.6711 0.4019 0.4183; 0.5651 0.4039 0.6664; 0.6726 0.4056 0.9196; 0.6431 0.6368 0.1208; 0.6111 0.6426 0.3706; 0.6407 0.6387 0.6187; 0.6104 0.6422 0.8696; 0.5713 0.9127 0.1760; 0.6828 0.9045 0.4222; 0.5704 0.9053 0.6748; 0.6829 0.9099 0.9273; 0.8785 0.1267 0.1350; 0.8559 0.1100 0.3812; 0.8966 0.1146 0.6257; 0.8463 0.1231 0.8687; 0.8052 0.3530 0.1749; 0.9223 0.3486 0.4274; 0.8157 0.3479 0.6739; 0.9283 0.3432 0.9289; 0.8881 0.6135 0.1220; 0.8581 0.6119 0.3712; 0.8907 0.6106 0.6206; 0.8544 0.5960 0.8724; 0.8258 0.8521 0.1651; 0.9317 0.8432 0.4260; 0.8174 0.8461 0.6716; 0.9235 0.8194 0.9139"}}, "notes_on_the_results": {"doubts": ["In r²SCAN, the polar phase relaxed to a structure nearer to the monoclinic phase. It ended 0.15 Å rms from the pure monoclinic phase, with 0 atoms over 0.7 Å from its sites, and 16% of the way to the Pbcn phase."]}, "run_times": ["one phase's search with PET-MAD, and its r²SCAN+rVV10 relaxations in our DFT code, 5 runs (95 atoms): 601 to 1,391 s each on 4 vCPUs (AMD EPYC).", "one phase's search with PET-MAD, and its r²SCAN+rVV10 relaxations in our DFT code, 5 runs (95 atoms): 618 to 1,743 s each on 8 vCPUs (AMD EPYC).", "tighter r²SCAN+rVV10 relaxations of the phases in our DFT code, 5 runs (95 atoms): 69 to 163 s each on 8 vCPUs (AMD EPYC 9755, Intel Xeon).", "one phase's r²SCAN+rVV10 relaxations in our DFT code as a clamped film, with starts and steps from PET-MAD, 6 runs (95 atoms): 211 to 709 s each on 8 vCPUs (AMD EPYC, AMD EPYC 9755, Intel Xeon, Intel Xeon 6975P-C).", "r²SCAN+rVV10 single points in our DFT code, with a search for lower electronic states and Bader charges (95 atoms): 1,919 s on 8 vCPUs (AMD EPYC 9755).", "the phases, bands and saddle relaxed again in r²SCAN, in our DFT code, with steps from PET-MAD (95 atoms): 732 s on 8 vCPUs (AMD EPYC 9755).", "tighter r²SCAN relaxations of the phases in our DFT code (95 atoms): 194 s on 8 vCPUs (AMD EPYC 9755).", "r²SCAN single points in our DFT code, with a search for lower electronic states (95 atoms): 484 s on 8 vCPUs (AMD EPYC 9755).", "the phases, bands and saddle relaxed again in PBEsol, in our DFT code, with steps from PET-MAD (95 atoms): 826 s on 8 vCPUs (AMD EPYC 9755).", "tighter PBEsol relaxations of the phases in our DFT code (95 atoms): 199 s on 8 vCPUs (AMD EPYC 9755).", "PBEsol single points in our DFT code, with a search for lower electronic states (95 atoms): 158 s on 8 vCPUs (AMD EPYC 9755).", "the phases, bands and saddle relaxed again in LDA, in our DFT code, with steps from PET-MAD (95 atoms): 933 s on 8 vCPUs (AMD EPYC 9755).", "tighter LDA relaxations of the phases in our DFT code (95 atoms): 174 s on 8 vCPUs (AMD EPYC 9755).", "LDA single points in our DFT code, with a search for lower electronic states (95 atoms): 154 s on 8 vCPUs (AMD EPYC 9755).", "HSE06 single points in our DFT code, with a search for lower electronic states (95 atoms): 58 s on one H100."]}